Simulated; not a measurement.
{"formula": "Mn3N4", "space_group": "Pnma", "property": "plasma frequency and Fermi velocity", "method": {"name": "r²SCAN", "program": "The DFT code and BoltzTraP2 26.3.1", "known_error": "In our tests on 28 metals, its plasma frequencies missed the measured ones by 13% in the median and were mostly too high, most of all in the magnets Fe and FeSn, at 1.7 and 2.6 times the measured."}, "notes": ["BoltzTraP2 interpolated the bands from 594 irreducible k-points. The sums over the Fermi surface are at 300 K, without spin–orbit coupling. The plasma frequency is Drude's, unscreened. All electrons are taken to have one mean free path λ, which isn't calculated. Correlations that make electrons heavier are left out.", "These are the figures of the magnetic order that is given, and can change much with that order.", "The remaining notes are on the crystal's structure and ground state.", "r²SCAN can give a metal moments that are too large, or that the real one lacks, and can choose the wrong order."], "values": {"plasma_frequency_eV": 1.43, "rms_fermi_velocity_1e5_m_per_s": 1.95, "resistivity_times_mean_free_path_1e-16_ohm_m2": 50.4, "lowest_plasma_frequency_eV": 1.12, "highest_plasma_frequency_eV": 1.71, "resistivity_times_mean_free_path_along_best_axis_1e-16_ohm_m2": 37.2, "resistivity_times_mean_free_path_along_worst_axis_1e-16_ohm_m2": 78.1}, "structure": {"cell": {"a": 9.836, "b": 5.701, "c": 4.769}, "sites": [["Mn", "4a", 0, 0, 0], ["Mn", "4c", 0.0929, 0.25, 0.4203], ["Mn", "4c", 0.2629, 0.25, 0.9928], ["N", "4c", 0.0884, 0.25, 0.7992], ["N", "4c", 0.4292, 0.25, 0.243], ["N", "8d", 0.1675, 0.0066, 0.2381]], "relaxed_in": "r²SCAN", "starting_structure": "a calculated one from the Materials Project"}, "ground_state": {"method": "r²SCAN", "program": "dft", "energy_above_hull_meV_per_atom": 185, "magnetic_order": "antiferromagnetic"}, "notes_on_the_results": {"notes": ["The plasma frequency is 1.71 eV along c, 1.42 along b and 1.12 along a, with a root mean square of 1.43. On their own k-mesh, these sums have 0.20 states per eV and atom at the Fermi level.", "The resistivity times λ is 37.2 × 10⁻¹⁶ Ω m² along c, 50.6 along b and 78.1 along a, with a harmonic mean of 50.4."]}, "run_times": {"this_property": ["r²SCAN single point with band energies, 6 runs (28 atoms, 336 k-points, spin-polarised): from 48 s (bands at 84 k-points) to 2.1 min (bands at 320 k-points) on 16 vCPUs (AMD EPYC), summing to 8.5 min.", "BoltzTraP2, band interpolation and Boltzmann transport, 3 runs (28 atoms, 12 bands): from 4 s (594 irreducible k-points) to 7 s (225 irreducible k-points) on 4 vCPUs (Intel Xeon), summing to 17 s.", "Together these used 2.3 vCPU-hours."]}}